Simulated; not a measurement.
{"formula": "Sc6Co2Si", "space_group": "Immm", "property": "Bader charges", "method": {"name": "r²SCAN, with Bader's analysis of the density", "program": "our DFT code", "known_error": "In our tests on over 100 crystals, our DFT code's and VASP's mean charges of an element differed by 0.01 e in the median, and by about 0.3 e at most, in perchlorates, where our DFT code's match a calculation with all the electrons."}, "notes": ["Sites are numbered by element in the order of the structure's list, and are given only where an element's atoms differ by 0.05 e or more.", "A Bader charge is not an oxidation state: in a salt it's usually smaller, and in an alloy it also counts how the atoms share the space.", "Our own script averages the atoms' charges, and gives any maximum of the density on a bond between two like atoms of a non-metal or metalloid to those atoms.", "Electrons between the atoms, as in an electride, count as an atom's unless the density has a maximum there.", "The remaining notes are on the crystal's structure and ground state.", "r²SCAN puts the magnetic metals Cr, Fe and Co too low in energy beside many of their compounds, so one that has been made can seem unstable, most of all where that element is among its competing phases."], "values": {"mean_charges_e": {"Sc": 1.23, "Co": -2.27, "Si": -2.43}, "charges_of_unlike_sites_e": {"Sc1": 1.16, "Sc2": 1.25, "Sc3": 1.28, "Si1": -2.51, "Si2": -2.35}, "mean_basin_volumes_Å3": {"Sc": 13.8, "Co": 25.1, "Si": 34.5}, "electrons_outside_the_atoms_per_formula_unit": 0.41}, "structure": {"cell": {"a": 8.692, "b": 8.708, "c": 9.04}, "sites": [["Sc", "8l", 0, 0.3001, 0.2386], ["Sc", "8m", 0.1922, 0, 0.1738], ["Sc", "8n", 0.2771, 0.3183, 0], ["Co", "4g", 0, 0.1626, 0], ["Co", "4i", 0, 0, 0.3798], ["Si", "2b", 0, 0.5, 0.5], ["Si", "2d", 0.5, 0, 0.5]], "relaxed_in": "r²SCAN", "starting_structure": "a calculated one from the Alexandria database"}, "ground_state": {"method": "r²SCAN", "program": "our DFT code", "energy_above_hull_meV_per_atom": 37, "magnetic_order": "none"}, "notes_on_the_results": {"notes": ["The density has maxima away from the nuclei, whose 0.41 electrons per formula unit belong to no atom.", "The basins leave out 2% of the cell, where the density is under 0.001 electrons per bohr³ or belongs to no atom."]}, "run_times": {"this_property": ["Our DFT code, r²SCAN single point with Bader charges (18 atoms, 256 k-points): 25 s on 16 vCPUs (AMD EPYC)."]}}